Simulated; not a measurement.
{"formula": "Cs3RbMg2Cl8", "space_group": "P-3m1", "property": "electric field gradients and quadrupole couplings", "method": {"name": "r²SCAN+rVV10", "program": "dft", "known_error": "In our tests on 74 crystals, 83 quadrupole couplings of various elements lay typically 10% from the measured ones, and within 25% four times in five, though small ones can be far off."}, "notes": ["The gradients are for atoms at rest. Vzz is the tensor's principal value of largest size. A coupling is the size of eQVzz/h, for the isotope's tabulated quadrupole moment Q (Stone, IAEA, INDC(NDS)-0833, 2021). A site's number counts its element's sites in the structure's order.", "The remaining notes are on the crystal's structure and ground state.", "The gap of a halide in r²SCAN+rVV10 is typically 25 to 35% too narrow, by our tests."], "values": {"sites": {"Cs1": {"Vzz_1e21_V_per_m2": -5.24, "asymmetry": 0.0, "isotope": "133Cs", "quadrupole_coupling_size_MHz": 0.434, "highest_NQR_line_MHz": 0.093}, "Cs2": {"Vzz_1e21_V_per_m2": -5.76, "asymmetry": 0.0, "isotope": "133Cs", "quadrupole_coupling_size_MHz": 0.478, "highest_NQR_line_MHz": 0.102}, "Rb": {"Vzz_1e21_V_per_m2": -4.59, "asymmetry": 0.0, "isotope": "87Rb", "quadrupole_coupling_size_MHz": 14.8, "highest_NQR_line_MHz": 7.42}, "Mg": {"Vzz_1e21_V_per_m2": -1.16, "asymmetry": 0.0, "isotope": "25Mg", "quadrupole_coupling_size_MHz": 5.56, "highest_NQR_line_MHz": 1.67}, "Cl1": {"Vzz_1e21_V_per_m2": 5.14, "asymmetry": 0.0, "Vzz_axis": "along c (towards a neighbouring Mg)", "isotope": "35Cl", "quadrupole_coupling_size_MHz": 10.2, "highest_NQR_line_MHz": 5.08}, "Cl2": {"Vzz_1e21_V_per_m2": 3.46, "asymmetry": 0.08, "Vzz_axis": "towards a neighbouring Mg", "isotope": "35Cl", "quadrupole_coupling_size_MHz": 6.84, "highest_NQR_line_MHz": 3.42}}}, "structure": {"cell": {"a": 7.562, "c": 9.811}, "sites": [["Cs", "1a", 0, 0, 0], ["Cs", "2d", "1/3", "2/3", 0.378], ["Rb", "1b", 0, 0, 0.5], ["Mg", "2d", "1/3", "2/3", 0.8123], ["Cl", "2d", "1/3", "2/3", 0.0448], ["Cl", "6i", 0.1732, 0.8268, 0.7084]], "relaxed_in": "r²SCAN+rVV10", "starting_structure": "a calculated one from the Alexandria database"}, "ground_state": {"method": "r²SCAN+rVV10", "program": "dft", "energy_above_hull_meV_per_atom": 77, "magnetic_order": "none"}, "notes_on_the_results": {"notes": ["By Löwdin's projections, Cl1's p orbital along the axis of Vzz holds 1.83 electrons, and the two across it 1.93 each on average; Cl2's p orbital along the axis of Vzz holds 1.88 electrons, and the two across it 1.90 each on average. These counts move charge from anions to cations, so they compare only between sites with like neighbours, and to about 0.03 electron. In our tests an imbalance of under 0.2 electron followed the gradient poorly."]}, "run_times": {"this_property": ["r²SCAN+rVV10 single point with electric field gradients (14 atoms, 100 k-points): 23 s on 4 vCPUs (Intel Xeon).", "r²SCAN+rVV10 single point (14 atoms, 100 k-points): 31 s on 4 vCPUs (Intel Xeon).", "Together these used 3.6 vCPU-minutes."]}}